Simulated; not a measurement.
{"formula": "K2CoPd2O6", "space_group": "C2/m", "property": "magnetic ordering temperature, exchange couplings and magnons", "method": {"name": "r²SCAN+U (U = 2.3 eV on Co) fit to collinear orders' energies, with a classical Monte Carlo", "program": "The DFT code and UppASD 6.0.2", "known_error": "On oxides and fluorides with a U it was mostly too low, and came within a quarter of the measured ordering temperature for 7 of 9 in our first test but only 1 of 11 in a second, where it gave 0.1 to 2 times the measured one, and it was far too high for a ferromagnetic iodide."}, "notes": ["These values belong to the calculated collinear order, which may well not be the real one, and another order would have others.", "The couplings are from the energies of collinear orders, with the relaxed crystal held. 10 runs were made, in cells of up to 22 atoms. The k-meshes have 30 to 45 points.", "The model leaves out anisotropy, which can hold a collinear order against a small gain.", "The Curie–Weiss temperature is much rougher than an ordering temperature, and can have the wrong sign where couplings compete.", "A coupling's neighbours are the number of such pairs that an atom of its first site has, on average.", "With the same couplings, quantum spins S would have mean-field and Curie–Weiss temperatures (S + 1)/S times as large as these classical ones.", "With a U the couplings and magnons may still be too strong. Classical spins order too low, which can hide that in the temperature.", "The remaining notes are on the crystal's structure and ground state.", "In our tests on oxides, the gap in r²SCAN with a U missed measured ones by 0.5 eV on average, and was about as often too wide as too narrow.", "r²SCAN+U can choose the wrong magnetic order, or give one to a crystal that really has none."], "caution": "Some of these results are doubtful; see the notes after them.", "values": {"curie_temperature_K": null, "mean_field_temperature_K": null, "curie_weiss_temperature_K": -1.1, "model_keeps_the_order": false, "magnon_bandwidth_meV": null, "mean_spins_with_what_they_induce_μB": {"Co": 3.0}, "chief_couplings": [{"pair": "Co–Co", "distance_Å": 5.32, "neighbours": 2, "J_meV": -0.1}, {"pair": "Co–Co", "distance_Å": 5.34, "neighbours": 4, "J_meV": -0.01}, {"pair": "Co–Co", "distance_Å": 6.3, "neighbours": 2, "J_meV": 0.01}, {"pair": "Co–Co", "distance_Å": 7.05, "neighbours": 2, "J_meV": -0.01}, {"pair": "Co–Co", "distance_Å": 7.68, "neighbours": 4, "J_meV": -0.01}]}, "structure": {"cell": {"a": 5.321, "b": 9.266, "c": 6.297, "beta": 105.81}, "sites": [["K", "4g", 0, 0.1644, 0], ["Co", "2c", 0, 0, 0.5], ["Pd", "4h", 0, 0.334, 0.5], ["O", "4i", 0.2894, 0, 0.3301], ["O", "8j", 0.2256, 0.1725, 0.6684]], "relaxed_in": "r²SCAN+U (U = 2.3 eV on Co)", "starting_structure": "a calculated one from the Alexandria database"}, "ground_state": {"method": "r²SCAN+U", "program": "dft", "energy_above_hull_meV_per_atom": 0, "magnetic_order": "ferromagnetic", "kind_of_order_is_decided_in_this_method": false}, "notes_on_the_results": {"notes": ["They are fitted to E = −Σ J e·e over pairs of unit vectors, so a positive J favours parallel spins. There are 5 couplings, out to 7.7 Å, which take in those of longer bonds. They have as many terms as there are energies, so nothing tests the fit. One of the orders lies 0.27 meV per spin below the calculated order.", "All of one atom's couplings add up to: Co −0.29 meV.", "Cooled in UppASD, the model ends in a spiral with a period of about 9.4 Å, 0.28 meV per spin below this order. In that state the Co–Co pairs at 5.32 Å that are parallel in this order have a mean cosine of −0.99, and the Co–Co pairs at 5.34 Å that are parallel in this order have a mean cosine of −0.06.", "In a classical Monte Carlo (UppASD) the cooled state orders at 0.50 K, against 1.0 K in mean field. Since that state isn't the collinear order that was calculated, neither of its temperatures is given as a value.", "The remaining notes are on the crystal's structure and ground state.", "The magnetic order is undecided, since the lowest states are too close to rank with confidence."]}, "run_times": {"this_property": ["r²SCAN+U single point, 2 runs (22 atoms, 30 k-points, spin-polarised): 23 to 76 s each on 4 vCPUs (Intel Xeon).", "r²SCAN+U single point, 8 runs (22 atoms, spin-polarised): from 7 s to 30 s (both of those: 40 k-points) on 16 vCPUs, summing to 1.7 min.", "UppASD, classical Heisenberg Monte Carlo temperature scan with the model's ground state (1 spin and 7 couplings per cell, supercells of some thousands of spins): 21 s on 16 vCPUs (AMD EPYC).", "Together these used 39 vCPU-minutes."]}}